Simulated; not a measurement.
{"formula": "La2Ag2Ti3O10", "space_group": "I4/mmm", "property": "Seebeck coefficient against doping and temperature", "of": {"carriers": "holes"}, "method": {"name": "Boltzmann equation at a constant relaxation time, on HSE06's bands with spin–orbit coupling, as our own script fitted them to its levels and r²SCAN's", "program": "The DFT code and BoltzTraP2 26.3.1", "known_error": "In our only tests with gaps over 1 eV in r²SCAN, on three oxides and TiCoSb, whose gaps reach 2.2 eV, it fell short of all 14 measured coefficients, typically by a third. Our checks add no k-points between the lines that a note describes, so a value can occasionally be off by several times what they show, above all where many bands cross near an edge, as in a supercell."}, "notes": ["Each mass is that of one parabolic band with as many holes and the same conductivity or Seebeck coefficient.", "The values without an axis are for grains of all orientations side by side.", "While one sign of carrier conducts, the coefficient depends on how the relaxation time changes with energy, and not on its length. The second set of values has scattering in proportion to the density of states, which in doped crystals missed measurements by more, nearly always falling short, and sometimes had the wrong sign.", "Doping only moves the Fermi level in the static crystal's bands, which is crude at 10²¹ per cm³. Phonon drag and polarons are left out, and whether the crystal can be so doped or so heated isn't calculated.", "The remaining notes are on the crystal's structure and ground state.", "r²SCAN puts Cu's and Ag's filled d levels too high, so such a compound's gap is typically 0.8 to 1.5 eV too narrow, and can close."], "caution": "Some of these results are doubtful; see the notes after them.", "structure": {"cell": {"a": 3.837, "c": 28.823}, "sites": [["Ag", "4e", 0, 0, 0.2869], ["La", "4e", 0, 0, 0.4253], ["Ti", "2a", 0, 0, 0], ["Ti", "4e", 0, 0, 0.1474], ["O", "4c", 0, 0.5, 0], ["O", "4e", 0, 0, 0.067], ["O", "4e", 0, 0, 0.2081], ["O", "8g", 0, 0.5, 0.1322]], "relaxed_in": "r²SCAN", "starting_structure": "a measured one from the Crystallography Open Database"}, "values": {"net_doping_per_cm3": [1e+18, 1e+19, 1e+20, 1e+21], "seebeck_coefficient_microvolt_per_K": {"300 K": [826, 628, 430, 235], "600 K": [875, 676, 478, 278], "900 K": [892, 694, 495, 295]}, "seebeck_coefficient_with_scattering_by_density_of_states_microvolt_per_K": {"300 K": [807, 609, 413, 231], "600 K": [893, 694, 496, 299], "900 K": [913, 714, 516, 316]}, "seebeck_coefficient_by_axis_microvolt_per_K": {"a": {"300 K": [825, 627, 429, 234], "600 K": [875, 677, 478, 278], "900 K": [893, 694, 496, 296]}, "c": {"300 K": [842, 644, 446, 254], "600 K": [873, 675, 476, 275], "900 K": [882, 684, 485, 284]}}, "conductivity_over_relaxation_time_1e18_per_ohm_m_s": {"300 K": [0.0074, 0.074, 0.74, 7.4], "600 K": [0.0074, 0.074, 0.74, 7.4], "900 K": [0.0071, 0.071, 0.71, 7.1]}, "conductivity_over_relaxation_time_by_axis_1e18_per_ohm_m_s": {"a": {"300 K": [0.01, 0.1, 1.0, 10], "600 K": [0.01, 0.1, 1.0, 10], "900 K": [0.0099, 0.099, 0.99, 9.9]}, "c": {"300 K": [0.0015, 0.015, 0.15, 1.5], "600 K": [0.0016, 0.016, 0.16, 1.6], "900 K": [0.0015, 0.015, 0.15, 1.5]}}, "fermi_level_below_the_valence_band_top_eV": {"300 K": [-0.18, -0.12, -0.06, 0.0], "600 K": [-0.41, -0.29, -0.17, -0.05], "900 K": [-0.66, -0.48, -0.3, -0.11]}, "conductivity_mass_in_electron_masses": {"300 K": [3.8, 3.8, 3.8, 3.8], "600 K": [3.8, 3.8, 3.8, 3.8], "900 K": [4.0, 4.0, 4.0, 4.0]}, "seebeck_mass_in_electron_masses": {"300 K": [13, 13, 13, 13], "600 K": [9.6, 9.6, 9.5, 9.2], "900 K": [7.3, 7.3, 7.3, 7.0]}, "highest_power_factor_over_relaxation_time_1e10_W_per_m_K2_s": {"300 K": 41, "600 K": 57, "900 K": 62}, "doping_at_that_power_factor_per_cm3": {"300 K": 1e+21, "600 K": 1e+21, "900 K": 1e+21}, "seebeck_coefficient_at_that_power_factor_microvolt_per_K": {"300 K": 235, "600 K": 278, "900 K": 295}, "gap_of_these_bands_eV": 3.32}, "ground_state": {"method": "r²SCAN", "program": "dft", "energy_above_hull_meV_per_atom": 38, "magnetic_order": "none"}, "notes_on_the_results": {"notes": ["The bands are r²SCAN's, corrected by a fit to HSE06's own levels at 48 k-points. Near the edges the fit misses a point that is left out of it by about 18 meV, on average.", "The bands have a gap of 3.32 eV, against a gap of 2.13 eV in r²SCAN with spin–orbit coupling. HSE06 places f bands only roughly, so these results would be unreliable if the narrow f bands of La lay near a band edge, which this calculation doesn't tell.", "The sums count the calculated bands' states within 1.2 eV of the band edges, with BoltzTraP2's limit on the Fermi function's argument (fd._FD_XMAX) set to 60. For the second set, our script finds the mean squared velocity at each energy in bins of 0.005 meV, on up to eight randomly shifted k-meshes.", "BoltzTraP2 interpolated the bands from 631 k-points that symmetry leaves distinct, and misses further points near the edges by about 1 meV. The crystal's lattice planes lie up to 14.4 Å apart, so each k-point near a band edge was put on a line of 16 across the zone, at right angles to those planes. As a check, the sums were repeated with lines of half as many, and with a Fourier series that is smoother from one line to the next, each time with other random shifts. That changes the given tables of Seebeck coefficients and conductivities by 2% or less, with a coefficient's size taken as at least 86 μV/K and at most 500.", "The highest power factor is sought among the dopings of 10¹⁷ to 10²¹ per cm³ that give the coefficient the carriers' own sign, and leave the Fermi level within 0.5 eV of the gap. At 300, 600 and 900 K it is still rising at one of those limits."]}, "run_times": {"this_property": ["r²SCAN+SOC single point with band energies, 12 runs (17 atoms, 49 k-points): from 11 s (bands at 4 k-points) to 85 s (bands at 92 k-points) on 16 vCPUs, summing to 7.1 min.", "Gaussian-process model of a hybrid's correction to the bands, 4 runs: 1 to 3 s each on 4 vCPUs (AMD EPYC), summing to 9 s.", "HSE06+SOC single point with band energies, 4 runs (17 atoms, 25 k-points, light settings): from 2.0 min to 2.9 min (both of those: bands at 12 k-points) on 16 vCPUs (AMD EPYC), summing to 9.3 min.", "BoltzTraP2, band interpolation and Boltzmann transport, 3 runs (17 atoms, 18 bands): from 25 s (343 irreducible k-points) to 48 s (631 irreducible k-points) on 4 vCPUs (AMD EPYC), summing to 1.8 min.", "Together these used 4.5 vCPU-hours."]}}